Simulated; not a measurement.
{"formula": "NdAu3Al7", "space_group": "R-3c", "property": "surface energy and work function", "of": {"face": "(0 0 0 1)", "terminations": ["half a plane of Al, with Nd at 0.62 Å beneath it as cut", "half a plane of Al, with Au3Al at 1.13 Å beneath it as cut"]}, "method": {"name": "r²SCAN on a slab", "program": "our DFT code", "known_error": "In our r²SCAN tests, work functions were 0.2 eV too low on average and up to 0.7 (37 faces of 16 crystals), and five elements' mean surface energies within 21% of measurement; compounds' are untested."}, "notes": ["The surface stress is rough: in our test on one face of a metal, it went from 0.8 to 1.9 N/m with the mesh and the thickness.", "The cut leaves half of one plane on each side, and a face that ends in a whole plane can have very different values.", "The cut breaks 13.2 Al–Al (2.88 to 2.90 Å), 13.2 Au–Al (2.58 to 2.67 Å), 10.5 Nd–Al (3.31 to 3.39 Å) and 5.3 Nd–Au (3.26 Å) bonds per nm², for the two new faces together.", "The slab's two sides differ, so its energy and stress are their means, and any pair of numbers is in the order of the terminations.", "The slab is bare and stoichiometric. A learned potential (PET-OMat) chose its cut and starting positions, from which r²SCAN relaxed it, with its middle held. A reconstruction may have been missed, and no other thickness was tried.", "The values leave out spin–orbit coupling.", "The remaining notes are on the crystal's structure and ground state.", "Nd is calculated as trivalent, with its 4f electrons held in the core, so their moment and levels are left out. Its PAW file is pslibrary's, regenerated with an added f projector that was set by agreement with VASP.", "The ground state's values with spin–orbit coupling are our DFT code's without it, plus the changes that VASP finds in r²SCAN, since our DFT code can't add it with our PAW files that hold 4f electrons in the core."], "caution": "Some of these results are doubtful; see the notes after them.", "structure": {"cell": {"a": 8.111, "c": 21.089}, "sites": [["Nd", "6b", 0, 0, 0], ["Au", "18e", 0.3225, 0, 0.25], ["Al", "6a", 0, 0, 0.25], ["Al", "36f", 0.0099, 0.2041, 0.1371]], "relaxed_in": "r²SCAN", "starting_structure": "a measured one from the Crystallography Open Database", "slab": {"atoms": 88, "thickness_A": 14.1, "surface_cell": {"a": 8.11, "b": 14.05, "gamma": 90.0}}}, "values": {"mean_surface_energy_J_per_m2": 1.61, "work_function_eV": [3.59, 4.44], "mean_tensile_surface_stress_averaged_over_directions_N_per_m": 0.9, "outer_atoms_move_out_from_slab_middle_A": [{"Al": -0.42}, {"Al": -0.19}]}, "ground_state": {"method": "r²SCAN", "program": "our DFT code", "energy_above_hull_meV_per_atom": 14, "magnetic_order_without_4f_moments": "none"}, "notes_on_the_results": {"notes": ["Relaxing forms new Al–Al bonds of 2.57 Å in place of severed ones.", "It moves Al atoms by up to 1.2 Å, so the values are of a face that has rearranged, and may no longer end as it was cut.", "Another cut of this face gives 1.6 J/m², as the mean of its two sides.", "Another cut of this face gives 1.64 J/m²."]}, "run_times": {"this_property": ["The learned potential PET-OMat, first guess at the structure, which DFT may not use (22 atoms): 8 s on 4 vCPUs (AMD EPYC).", "The learned potential PET-OMat, screening and relaxations of candidate slabs, 4 runs (at most 112 atoms): from 1.7 min (1 face) to 6.4 min (14 faces) on 16 vCPUs (AMD EPYC), summing to 13 min.", "Our DFT code, r²SCAN relaxation in a fixed cell, 8 runs (cell with vacuum): from 37 s (44 atoms, 25 k-points, 6 steps) to 6.2 min (88 atoms, 15 k-points, 10 steps) on 16 vCPUs (AMD EPYC), summing to 22 min.", "Our DFT code, r²SCAN single point, 14 runs: from 34 s (22 atoms, 490 k-points) to 4.5 min (88 atoms, 28 k-points, cell with vacuum) on 16 vCPUs (AMD EPYC), summing to 28 min.", "Together these used 17 vCPU-hours.", "These runs were for 8 cuts of its faces together."]}}